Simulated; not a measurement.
{"series": "Ti(CH3CH(CH2)CH3)I3* → Ti(CH3C(CH2)CH3)I3* + H* (CH3CH(CH2)CH3 is isobutyl, C4H9), on the clean faces of conductors", "what_changes": "the face", "about": "These values are gathered from the members' own records, and the series may have further members that aren't given here. A pair of members is compared in the methods that have both. The methods disagree on it if two put it in opposite orders, each by more than any stated margin, and it's otherwise too close to tell if one is within that margin. Signs are counted likewise. A percentage is null where the mean size is within the margin. Agreement between methods doesn't show that they're right.", "quantities": [{"quantity": "the reaction's energy, in eV", "methods_and_checks": ["Plane-wave PAW DFT. rev-vdW-DF2 made the structures and vibrations, from starts that learned potentials proposed, and r²SCAN+rVV10, optB88-vdW and RPBE are single points on those structures. optB88-vdW is close kin to rev-vdW-DF2, so their agreement shows little, and RPBE has no dispersion, so it binds large fragments too weakly. A star marks what is adsorbed. Each fragment is alone in its cell on a clean face, where a film that grows is crowded and rough. Energies are electronic, with no zero-point energy unless they say so. Against 9 binding energies of H, O and small molecules on Ru, Rh and Ir, derived from measurements, the mean absolute error was 0.33 eV (29% of the mean size) in rev-vdW-DF2, 0.49 (43%) in r²SCAN+rVV10, 0.33 (29%) in optB88-vdW and 0.29 (25%) in RPBE. In rev-vdW-DF2, all of them were too strong. RPBE's error is mostly that of NH₃ and two alkanes, which it binds too weakly or not at all. In rev-vdW-DF2, 7 differences between them of over 0.2 eV (0.61 on average) were 25% off, and 100% had the right sign. So rev-vdW-DF2 missed our pass mark (0.2 eV and 25%, with differences under 50% off and 85% right in sign). Trends between faces are barely tested. No measured case had a halogen, a precursor or a large ligand, or was on Mo or a compound. In all 26 whole reactions that were checked against tabulated enthalpies (of metal halides, carbonyls and RuO₄), all four methods put the way from the gaseous precursor to the film too far uphill, by a mean 1.6 to 1.9 eV a molecule (47% to 57% of the mean size). Their spread doesn't show this error, and how it's shared among the steps is unknown."], "members": [{"member": "Al₃Ti(110)", "note": "Ti(CH3CH(CH2)CH3)I3* has a moment in r²SCAN+rVV10 that differs from rev-vdW-DF2's by over 2 μB, so that energy may include the slab's own magnetism. Ti(CH3C(CH2)CH3)I3* has a moment in r²SCAN+rVV10 that differs from rev-vdW-DF2's by over 2 μB, so that energy may include the slab's own magnetism.", "rev-vdW-DF2": 0.45, "r²SCAN+rVV10": 0.53, "optB88-vdW": 0.45, "RPBE": 0.72}, {"member": "γ-TiAl(110)", "rev-vdW-DF2": 0.16, "r²SCAN+rVV10": 0.19, "optB88-vdW": 0.17, "RPBE": 0.43}], "agreement": {"margin": 0.05, "all methods but RPBE": {"on_each_member's_sign": {"agree": 2, "disagree": 0}, "on_each_pair's_order": {"agree": 1, "disagree": 0}}, "all methods": {"on_each_member's_sign": {"agree": 2, "disagree": 0}, "on_each_pair's_order": {"agree": 1, "disagree": 0}}, "r²SCAN+rVV10 against rev-vdW-DF2": {"on_each_member's_sign": {"agree": 2, "disagree": 0}, "on_each_pair's_order": {"agree": 1, "disagree": 0}, "mean_difference": 0.055, "mean_absolute_difference_as_percent_of_the_mean_size": 18.0, "mean_absolute_difference_in_changes_between_members_as_percent_of_their_mean_size": 17.2}, "optB88-vdW against rev-vdW-DF2": {"on_each_member's_sign": {"agree": 2, "disagree": 0}, "on_each_pair's_order": {"agree": 1, "disagree": 0}, "mean_difference": 0.005, "mean_absolute_difference_as_percent_of_the_mean_size": 1.6, "mean_absolute_difference_in_changes_between_members_as_percent_of_their_mean_size": 3.4}, "RPBE against rev-vdW-DF2": {"on_each_member's_sign": {"agree": 2, "disagree": 0}, "on_each_pair's_order": {"agree": 1, "disagree": 0}, "mean_difference": 0.27, "mean_absolute_difference_as_percent_of_the_mean_size": 88.5, "mean_absolute_difference_in_changes_between_members_as_percent_of_their_mean_size": 0.0}}}, {"quantity": "the barrier, as the rise from the reactants to the highest of them, the top and the products, in eV", "methods_and_checks": ["Plane-wave PAW DFT. rev-vdW-DF2 made the structures and vibrations, from starts that learned potentials proposed, and r²SCAN+rVV10, optB88-vdW and RPBE are single points on those structures. optB88-vdW is close kin to rev-vdW-DF2, so their agreement shows little, and RPBE has no dispersion, so it binds large fragments too weakly. A star marks what is adsorbed. Each fragment is alone in its cell on a clean face, where a film that grows is crowded and rough. Energies are electronic, with no zero-point energy unless they say so. Against 15 barriers of small molecules on Ru, Rh, Ir and NiAl, derived from measurements (three are those of functionals that match molecular beams, one of them RPBE), the mean absolute error was 0.41 eV (46% of the mean size) in rev-vdW-DF2, 0.50 (55%) in r²SCAN+rVV10, 0.35 (39%) in optB88-vdW and 0.16 (18%) in RPBE. On average rev-vdW-DF2 put the 7 from the gas 0.56 eV (77%) too low, the 5 splittings on the surface 0.29 eV (31%) too low and the 3 recombinations 0.28 eV (22%) too high. In rev-vdW-DF2, 29 differences between them of over 0.2 eV (0.87 on average) were 58% off, and 86% had the right sign. So rev-vdW-DF2 missed our pass mark (0.2 eV and 25%, with differences under 50% off and 85% right in sign). RPBE met it. Trends between faces are barely tested. No measured case had a halogen, a precursor or a large ligand, or was on Mo or a silicide. In all 26 whole reactions that were checked against tabulated enthalpies (of metal halides, carbonyls and RuO₄), all four methods put the way from the gaseous precursor to the film too far uphill, by a mean 1.6 to 1.9 eV a molecule (47% to 57% of the mean size). Their spread doesn't show this error, and how it's shared among the steps is unknown."], "members": [{"member": "Al₃Ti(110)", "note": "Further bonds part past its top. Ti(CH3CH(CH2)CH3)I3* has a moment in r²SCAN+rVV10 that differs from rev-vdW-DF2's by over 2 μB, so that energy may include the slab's own magnetism. Ti(CH3C(CH2)CH3)I3* has a moment in r²SCAN+rVV10 that differs from rev-vdW-DF2's by over 2 μB, so that energy may include the slab's own magnetism. The top has a moment in r²SCAN+rVV10 that differs from rev-vdW-DF2's by over 2 μB, so that energy may include the slab's own magnetism.", "r²SCAN+rVV10": 1.21, "optB88-vdW": 1.22, "RPBE": 1.39}, {"member": "γ-TiAl(110)", "note": "Further bonds part past its top.", "r²SCAN+rVV10": 1.16, "optB88-vdW": 1.13, "RPBE": 1.34}]}]}